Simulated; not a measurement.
{"material": "amorphous Si₂₄S₇₆", "family": "selector and phase-change alloys", "design": {"base": "S", "second": "Si", "second_percent": 24, "third": null, "third_percent": 0, "fourth": null, "fourth_percent": 0}, "nominal_atomic_percent": {"S": 76.0, "Si": 24.0}, "method": "One cell of this glass, which learned potentials quenched from the melt and DFT then relaxed. One cell's values scatter about the glass's. The melts were cooled under a load, which was chosen to bring six trial glasses near their measured densities. So fast a quench leaves more disorder than a real glass has, and the composition may really crystallise or unmix. VASP then calculated the cells in r²SCAN+rVV10 at one k-point, without spin. A learned potential proposes how the ions follow a strain or a field, and directions in which it slides are pinned. That can leave one cell's modulus a fifth too high. The moduli are Voigt's averages, an upper bound. Neighbours are counted within 0.4 Å of the sum of their covalent radii but not across four-membered rings, and their means are over the atoms. The mean bond length averages each kind of bond's median. The formation energy is from the elements' crystals and molecules, with no correction. The electrons' responses are plain r²SCAN's. The spectrum is of independent electrons on a finer mesh, with the empty bands raised by HSE06's shift. Tauc's line is fitted where α is 100,000 to 400,000 per cm. The index is at 1550 nm, from that spectrum alone. The index leaves out the defects' absorption, below the Tauc gap or under 0.25 eV in r²SCAN. A nearly gapless cell's index can be a fifth from the others'.", "check_against_measurements": {"summary": "Against measurements on chalcogenide films and glasses, this method's mean error, and its root-mean-square error in a change, were: density 3% low and 4% (32 cases, and 1 with no value); Young's modulus 14% low and 20% (32 cases); index 7% high and 11% (18 cases); dielectric constant κ 4% high and 24% (8 cases, and 2 with no value); Tauc gap 22% low and 29% (27 cases). Over amorphous materials of all sorts, they were 1% high and 2% for 50 bond lengths, and 1% high and 13% for 53 coordination numbers. Between like materials the Tauc gap did no better than predicting no change. There were too few cases to judge dielectric constant κ. No formation energy or thermal conductivity was compared.", "properties": {"density": {"bar": "met", "least_change_taken_as_resolved": "10%"}, "Young's modulus": {"bar": "missed, with an error in a change of 20%, against a bar of 13% and 44% for predicting no change", "least_change_taken_as_resolved": "22%"}, "refractive index": {"bar": "missed, with an error in a change of 11%, against a bar of 3.5% and 22% for predicting no change", "least_change_taken_as_resolved": "13%"}, "mean bond length": {"bar": "missed, with an error in a change of 2.7% among films, against a bar of 2% and 22% for predicting no change", "least_change_taken_as_resolved": "4%"}, "mean coordination number": {"bar": "missed, with an error in a change of 13% (15% among films), against a bar of 10% and 69% for predicting no change", "least_change_taken_as_resolved": "17%"}}, "failed": {"Tauc gap, between like materials": "an error in a change of 29%, against a bar of 9% and 24% for predicting no change"}}, "atoms_in_the_cell": {"S": 76, "Si": 24}, "density_g_per_cm3": 1.877, "youngs_modulus_gpa": 11.151, "mean_coordination": 2.48, "mean_bond_length_angstrom": 2.118, "formation_energy_ev_per_atom": -0.457, "bulk_modulus_gpa": 7.921, "shear_modulus_gpa": 4.406, "failures": [], "structure_from_the_learned_potential": {"cubic_cell_side_angstrom": 13.935, "positions_angstrom": {"S": [[8.051, 10.54, 4.826], [2.822, 3.883, 5.837], [3.916, 1.913, 2.421], [8.193, 3.333, 13.634], [4.279, 3.877, 13.207], [13.418, 8.47, 5.531], [9.006, 10.489, 11.294], [13.303, 12.321, 6.749], [0.697, 5.751, 4.235], [9.651, 7.632, 8.331], [7.468, 5.373, 4.912], [5.358, 11.537, 12.584], [11.684, 6.858, 2.819], [2.503, 13.245, 7.482], [1.248, 2.948, 0.187], [7.699, 9.018, 10.753], [12.45, 13.591, 8.1], [9.863, 3.32, 3.284], [7.644, 3.538, 9.741], [9.128, 1.046, 7.615], [8.216, 2.146, 2.715], [8.522, 7.15, 4.738], [3.248, 5.294, 1.975], [11.465, 5.425, 11.804], [7.554, 13.901, 10.249], [11.222, 0.117, 3.498], [12.002, 1.832, 0.575], [5.285, 5.301, 7.985], [5.374, 12.71, 2.166], [8.387, 4.381, 6.495], [10.119, 10.088, 2.323], [8.855, 7.379, 10.142], [13.582, 2.749, 6.842], [12.101, 12.344, 0.451], [2.931, 7.56, 6.288], [0.323, 0.038, 11.015], [0.412, 5.696, 7.977], [8.014, 5.24, 12.998], [11.102, 4.303, 8.795], [1.675, 6.252, 12.88], [13.429, 7.523, 1.822], [4.33, 10.74, 9.194], [3.843, 10.95, 5.611], [7.126, 3.333, 1.51], [5.696, 0.909, 13.377], [11.938, 8.584, 10.587], [3.633, 0.061, 10.573], [11.83, 2.504, 9.655], [11.659, 8.462, 8.613], [12.855, 8.924, 0.452], [11.131, 5.473, 13.814], [4.651, 7.471, 13.24], [5.479, 8.246, 3.912], [9.305, 6.384, 0.196], [1.337, 9.96, 8.289], [1.052, 13.229, 6.0], [11.419, 5.502, 5.84], [12.847, 6.849, 11.261], [6.989, 9.835, 1.028], [2.779, 13.483, 13.902], [0.68, 0.176, 2.321], [6.57, 8.999, 7.265], [5.614, 2.158, 7.153], [9.993, 9.782, 12.957], [3.331, 7.385, 9.896], [9.16, 11.426, 8.096], [13.191, 3.107, 3.298], [2.275, 8.835, 3.349], [2.606, 3.139, 8.98], [2.093, 9.65, 11.828], [1.999, 12.738, 10.794], [13.198, 11.19, 3.309], [8.394, 12.681, 0.307], [12.821, 12.914, 10.017], [10.34, 1.985, 10.94], [6.374, 12.691, 7.08]], "Si": [[1.347, 7.673, 4.865], [4.367, 13.428, 12.489], [6.797, 3.831, 7.809], [4.417, 0.331, 1.073], [1.367, 3.866, 7.4], [4.089, 3.589, 7.512], [8.926, 10.639, 0.656], [7.098, 8.674, 5.216], [3.186, 3.367, 1.04], [11.439, 2.067, 2.644], [2.749, 9.435, 9.798], [12.633, 4.598, 7.342], [2.921, 7.7, 11.969], [12.747, 6.648, 4.648], [13.882, 2.046, 1.58], [2.985, 11.156, 7.578], [6.438, 11.825, 0.499], [8.667, 1.671, 9.599], [12.768, 13.057, 2.372], [3.526, 5.781, 13.847], [3.738, 8.948, 4.895], [8.053, 13.24, 8.273], [12.081, 10.559, 1.607], [7.508, 10.887, 6.85]]}}, "structure_relaxed_by_dft": {"cubic_cell_side_angstrom": 14.013, "positions_angstrom": {"S": [[8.101, 10.546, 4.943], [2.797, 3.963, 5.905], [3.97, 1.962, 2.366], [8.479, 3.131, 13.644], [4.212, 3.904, 13.245], [13.461, 8.494, 5.591], [8.972, 10.45, 11.383], [13.349, 12.302, 6.892], [0.697, 5.821, 4.247], [9.709, 7.58, 8.409], [7.529, 5.368, 4.951], [5.369, 11.655, 12.604], [11.766, 6.892, 2.829], [2.473, 13.306, 7.509], [1.193, 2.96, 0.229], [7.726, 8.944, 10.815], [12.494, 13.64, 8.174], [9.934, 3.318, 3.397], [7.66, 3.526, 9.788], [9.131, 0.993, 7.705], [8.327, 2.15, 2.735], [8.533, 7.173, 4.841], [3.219, 5.331, 1.943], [12.097, 5.601, 11.682], [7.535, 13.959, 10.337], [11.323, 0.126, 3.61], [12.024, 1.855, 0.681], [5.309, 5.337, 8.052], [5.382, 12.831, 2.106], [8.404, 4.393, 6.566], [10.085, 10.148, 2.323], [8.951, 7.35, 10.23], [13.645, 2.776, 6.952], [12.061, 12.469, 0.512], [2.91, 7.607, 6.348], [0.344, 0.101, 11.034], [0.365, 5.753, 8.011], [8.526, 5.031, 12.934], [11.13, 4.329, 8.818], [1.627, 6.315, 12.921], [13.485, 7.701, 1.902], [4.34, 10.822, 9.271], [3.894, 10.989, 5.699], [7.335, 3.258, 1.389], [5.745, 0.958, 13.393], [11.934, 8.821, 10.585], [3.664, 0.049, 10.552], [11.805, 2.481, 9.623], [11.605, 8.672, 8.632], [12.855, 9.015, 0.479], [11.723, 5.481, 13.682], [4.616, 7.494, 13.299], [5.486, 8.288, 4.01], [9.816, 6.184, 0.016], [1.37, 10.015, 8.321], [1.001, 13.184, 6.067], [11.491, 5.503, 5.845], [13.174, 7.279, 11.194], [6.929, 9.912, 1.02], [2.808, 13.657, 13.898], [0.66, 0.126, 2.29], [6.565, 9.031, 7.363], [5.587, 2.201, 7.202], [9.953, 9.768, 13.058], [3.354, 7.453, 9.959], [9.145, 11.463, 8.22], [13.311, 3.081, 3.386], [2.254, 8.933, 3.439], [2.598, 3.236, 9.049], [2.088, 9.722, 11.872], [2.019, 12.86, 10.829], [13.182, 11.232, 3.324], [8.4, 12.713, 0.261], [12.903, 13.034, 10.115], [10.364, 1.993, 10.977], [6.376, 12.724, 7.16]], "Si": [[1.326, 7.73, 4.925], [4.4, 13.559, 12.498], [6.792, 3.845, 7.861], [4.455, 0.391, 1.002], [1.343, 3.928, 7.47], [4.078, 3.654, 7.565], [8.883, 10.672, 0.653], [7.099, 8.701, 5.325], [3.151, 3.4, 1.016], [11.527, 2.078, 2.761], [2.764, 9.497, 9.851], [12.679, 4.63, 7.391], [2.894, 7.756, 12.024], [12.815, 6.684, 4.676], [13.936, 2.033, 1.637], [3.012, 11.222, 7.645], [6.424, 11.908, 0.454], [8.661, 1.647, 9.671], [12.802, 13.131, 2.419], [3.469, 5.814, 13.886], [3.733, 8.996, 4.972], [8.037, 13.28, 8.371], [12.046, 10.653, 1.621], [7.514, 10.917, 6.952]]}}, "run_times": ["melt and quench on a learned NEP in LAMMPS, and an anneal on PET-MAD-S 1.6, 6 runs (100 atoms): 703 to 1,522 s each on 4 vCPUs (AMD EPYC, Intel Xeon).", "r²SCAN+rVV10 relaxation in VASP, 6 runs (100 atoms): 220 to 1,045 s each on 16 vCPUs (AMD EPYC, Intel Xeon).", "r²SCAN response to a field in VASP, 4 runs (100 atoms): 855 to 1,956 s each on 16 vCPUs (AMD EPYC, Intel Xeon).", "r²SCAN+rVV10 force constants in VASP, 4 runs (100 atoms): 441 to 640 s each on 16 vCPUs (AMD EPYC, Intel Xeon).", "r²SCAN+rVV10 elastic constants in VASP, 5 runs (100 atoms): 710 to 1,069 s each on 16 vCPUs (AMD EPYC, Intel Xeon).", "HSE06 levels in VASP, 4 runs (100 atoms): 120 to 160 s each on 16 vCPUs (AMD EPYC, Intel Xeon).", "r²SCAN optical spectrum in VASP, 4 runs (100 atoms): 339 to 456 s each on 16 vCPUs (Intel Xeon).", "r²SCAN+rVV10 elastic constants in VASP, with no result: 796 s on 16 vCPUs (Intel Xeon)."]}